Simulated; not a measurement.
{"formula": "Sc6Co2Ru", "space_group": "Immm", "property": "relaxed structure and formation energy", "method": {"name": "r²SCAN", "program": "dft", "known_error": "On magnetic metals in our tests, it missed measured formation enthalpies by 0.08 eV per atom and volumes by 2% on average. Its competing phases and elements may have used any of our builds. Put on one zero, their energies agreed within 0.13 meV per atom in nine of ten, but about one magnetic run in fifty ended in another state."}, "notes": ["A learned potential took the relaxation's first steps, and DFT finished it. No distortion of lower symmetry was looked for, except any that an order of spins or orbitals brings, so the crystal may be unstable against one.", "The hull is built from a list of measured and predicted phases of these elements, in the same method. Most of those were relaxed by a learned potential and then loosely by DFT, which in a few left the potential's cell as it was.", "In our tests the cohesive energies of 22 transition metals missed by 0.4 eV per atom on average, and a compound carries its elements' errors in proportion.", "The states at the Fermi level are averaged over about 0.1 eV.", "A label such as Sc1 counts that element's sites, in the structure's order.", "The formation energy is relative to hcp Sc (ferromagnetic in r²SCAN, unlike the real metal; the moments lower that metal by about 40 meV per Sc atom), ferromagnetic fcc Co (lower in r²SCAN than its usual form) and hcp Ru.", "Our list of phases has no other structure of this formula, so none was compared.", "r²SCAN puts the magnetic metals Cr, Fe and Co too low in energy beside many of their compounds, so one that has been made can seem unstable, most of all where that element is among its competing phases. In our tests, the formation energies of CoSb, Co₂P, Zr₂Co, HfCo₂, FeGe, FeSi and Cr₃Si lay about 0.1 to 0.2 eV per atom above measured ones, but those of Pt's alloys with Cr or Fe (CrPt₃, FePt, FePt₃ and Fe₃Pt) lay about as far below.", "r²SCAN can give a metal moments that are too large, or that the real one lacks, and can choose the wrong order."], "caution": "Some of these results are doubtful; see the notes after them.", "values": {"formation_energy_eV_per_atom": -0.247, "energy_above_hull_meV_per_atom": 56, "cohesive_energy_eV_per_atom": 4.68, "band_gap_eV": 0.0, "states_at_fermi_level_per_eV_per_atom": 0.57, "unenhanced_sommerfeld_coefficient_mJ_per_K2_per_mol_of_atoms": 1.33, "density_g_per_cm3": 4.8, "volume_Å3_per_atom": 18.77, "magnetic_order": "ferrimagnetic", "kind_of_order_is_decided_in_this_method": false, "net_moment_μB_per_formula_unit": 0.12, "dimensions_of_bonding": 3, "is_polar": false, "nearest_neighbours_Å": {"Co–Co": 2.11, "Sc–Co": 2.52, "Sc–Ru": 2.65}, "neighbours": {"Sc1": "3 Co (1 at 2.52 and 2 at 2.65 Å), 9 Sc at 3.01 to 3.31 Å and 1 Ru at 3.09 Å", "Sc2": "2 Ru at 2.65 and 2.85 Å, 2 Co at 2.69 and 2.88 Å and 9 Sc (4 at 3.21, 2 at 3.24 and 3 at 3.30 Å)", "Sc3": "3 Co (1 at 2.69 and 2 at 2.86 Å), 1 Ru at 2.73 Å and 9 Sc at 3.08 to 3.31 Å", "Co1": "8 Sc (4 at 2.65 and 4 at 2.69 Å), 1 Co at 2.68 Å and 1 Ru at 3.01 Å", "Co2": "1 Co at 2.11 Å and 8 Sc (2 at 2.52, 4 at 2.86 and 2 at 2.88 Å)", "Ru1": "8 Sc (4 at 2.73 and 4 at 2.85 Å) and 2 Co at 3.01 Å", "Ru2": "8 Sc (4 at 2.65 and 4 at 3.09 Å)"}, "lowest_mixture_of_other_formulas": [{"formula": "ScCo", "space_group": "Pm-3m", "share_of_atoms": 0.444, "formation_energy_eV_per_atom": -0.295, "structure_is_from": "the Materials Project"}, {"formula": "Sc11Ru4", "space_group": "Fm-3m", "share_of_atoms": 0.417, "formation_energy_eV_per_atom": -0.411, "structure_is_from": "the Materials Project"}, {"formula": "Sc", "share_of_atoms": 0.139}], "energy_above_that_mixture_meV_per_atom": 56}, "structure": {"cell": {"a": 8.7, "b": 8.828, "c": 8.796}, "sites": [["Sc", "8l", 0, 0.1948, 0.1712], ["Sc", "8m", 0.3101, 0, 0.2647], ["Sc", "8n", 0.3231, 0.2552, 0], ["Co", "4e", 0.1542, 0, 0], ["Co", "4i", 0, 0, 0.3798], ["Ru", "2b", 0, 0.5, 0.5], ["Ru", "2d", 0.5, 0, 0.5]], "relaxed_in": "r²SCAN", "before_relaxation": {"source": "a calculated one from the Alexandria database", "space_group": "Immm", "cell": {"a": 8.673, "b": 8.784, "c": 8.876}, "sites": [["Sc", "8l", 0, 0.1954, 0.1736], ["Sc", "8m", 0.309, 0, 0.262], ["Sc", "8n", 0.322, 0.258, 0], ["Co", "4e", 0.1534, 0, 0], ["Co", "4i", 0, 0, 0.3788], ["Ru", "2b", 0, 0.5, 0.5], ["Ru", "2d", 0.5, 0, 0.5]]}}, "notes_on_the_results": {"notes": ["The relaxed crystal is itself among the listed phases, one from Alexandria.", "The magnetic order is undecided, since the lowest states are too close to rank with confidence."]}, "run_times": {"relaxation_and_ground_state": ["The learned potential PET-OMat, first guess at the structure, which DFT may not use (18 atoms): 7 s on 4 vCPUs (AMD EPYC).", "r²SCAN single point, 12 runs (spin-polarised): from 18 s (18 atoms, 3×3×3 k-mesh) to 21 min (36 atoms, 96 k-points, light settings) on 4 vCPUs, summing to 54 min.", "r²SCAN single point, 4 runs: from 5 s (18 atoms, 192 k-points, light settings) to 2.2 min (36 atoms, 96 k-points, spin-polarised, light settings) on 16 vCPUs (AMD EPYC), summing to 5.0 min.", "r²SCAN single point, 3 runs (spin-polarised): from 7 s (36 atoms, 96 k-points, light settings) to 12 s (72 atoms, 48 k-points, light settings) on one H100 GPU, summing to 26 s.", "r²SCAN relaxation, 2 runs (spin-polarised, 6 steps): 35 s (18 atoms, 108 k-points) and 2.1 min (36 atoms, 60 k-points) on 16 vCPUs.", "r²SCAN single point (18 atoms, 192 k-points, spin-polarised, light settings): 10 min on 4 vCPUs (Intel Xeon 6975P-C).", "r²SCAN single point, 5 runs (36 atoms, 96 k-points, spin-polarised, light settings): 97 s to 2.7 min each on 16 vCPUs (AMD EPYC), summing to 11 min.", "r²SCAN single point with band energies (18 atoms, 256 k-points, bands at 153 k-points, spin-polarised): 58 s on 16 vCPUs (AMD EPYC).", "Together these used 9.4 vCPU-hours and 26 s of an H100."]}}